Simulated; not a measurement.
{"formula": "Cs2SrCaCl6", "space_group": "Fm-3m", "property": "Bader charges", "method": {"name": "r²SCAN+rVV10, with Bader's analysis of the density", "program": "our DFT code", "known_error": "In our tests on over 100 crystals, our DFT code's and VASP's mean charges of an element differed by 0.01 e in the median, and by about 0.3 e at most, in perchlorates, where our DFT code's match a calculation with all the electrons."}, "notes": ["A Bader charge is not an oxidation state: in a salt it's usually smaller, and in an alloy it also counts how the atoms share the space.", "Our own script averages the atoms' charges, and gives any maximum of the density on a bond between two like atoms of a non-metal or metalloid to those atoms.", "The remaining notes are on the crystal's structure and ground state.", "The gap of a halide in r²SCAN+rVV10 is typically 25 to 35% too narrow, by our tests."], "structure": {"cell": {"a": 10.984}, "sites": [["Cs", "8c", 0.25, 0.25, 0.25], ["Sr", "4a", 0, 0, 0], ["Ca", "4b", 0.5, 0.5, 0.5], ["Cl", "24e", 0.256, 0, 0]], "relaxed_in": "r²SCAN+rVV10", "starting_structure": "a calculated one from the Alexandria database"}, "values": {"mean_charges_e": {"Cs": 0.89, "Sr": 1.61, "Ca": 1.59, "Cl": -0.83}, "mean_basin_volumes_Å3": {"Cs": 41.4, "Sr": 17.7, "Ca": 12.5, "Cl": 36.1}}, "ground_state": {"method": "r²SCAN+rVV10", "program": "our DFT code", "energy_above_hull_meV_per_atom": 17, "magnetic_order": "none"}, "run_times": {"this_property": ["Our DFT code, r²SCAN+rVV10 single point with Bader charges (10 atoms, 5×5×5 k-mesh): 20 s on 4 vCPUs (Intel Xeon)."]}}